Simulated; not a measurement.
{"material": "amorphous SiO₂/largely crystalline HfO₂ with an oxide layer of 50% Al and 50% Ba", "family": "dipole layers between amorphous silica and largely crystalline hafnia", "design": {"dopant": "Ba", "codopant": "Al", "share": 50}, "added_cations_1e14_per_cm2": {"Al": 3.63, "Ba": 3.63}, "method": "Learned potentials made this structure. NEP89 quenched the two films, and PET-MAD relaxed them, and then, with every mass set to 25 u, melted the middle of the stack at 5000 K, held it at 3200 K for 4.5 ps, cooled it to 1400 K in 9 ps and then to 100 K, and relaxed it. r²SCAN at 500 eV (PAW, Γ point, dipole correction) then relaxed it for up to 12 steps, towards 0.12 eV/Å. Atoms tagged 0 stayed where the potentials put them, and those tagged 2 moved as one body. The undoped stacks' and crystalline oxides' values were calculated beforehand in the DFT code, with the same PAW files. A threshold shift is the vacuum step of a blank, which is the same stack with a layer of HfO₂, less this stack's.", "check_against_measurements": "This method missed its check: for six elements, differences between mean shifts were 0.32 V off, where 0.25 was allowed and predicting no change gives 0.44. That supports a large change's direction, and not its size. The other quantities are unchecked. Measured with Al alone, in other stacks: +40 mV for each 10¹⁴/cm² (Suarez-Segovia et al., IEEE Electron Device Letters), and +0.12 V for 0.56 nm of its oxide (Zheng et al., IEEE Transactions on Electron Devices, 2022). No measured shift was compared for Ba.", "limits": "There is no silicon channel, gate metal or fixed charge, and the layer was put at the interface by hand. The potentials have no explicit long-range electrostatics. PET-MAD's energies favour large dipoles more than r²SCAN's do, so it probably exaggerates differences between layers. The slab's free faces can set its gap. The melt's height is fixed by an assumed volume for each oxide, which the added thickness mostly repeats.", "note": "This is one small glass. Its step scatters from glass to glass by 0.6 to 1.2 V, depending on the layer, so only the mean of many is a prediction. A state's shares are as the DFT code divides it among the atoms, and another division would give other shares.", "zero_of_the_shifts": "The blank only adds HfO₂ to HfO₂, which should shift nothing, yet its vacuum step lies 0.26 ± 0.05 V from that of the stack with no layer, for an unknown cause. So the zero of these shifts is unsure by about that much, and those from the blank were mostly more negative than the measured ones.", "threshold_shift_of_all_cells_V": {"mean": -0.695, "standard_error": 0.081, "cells": 128, "mean_from_the_stack_with_no_layer": -0.43}, "r2SCAN": {"vacuum_step_hafnia_less_silica_eV": -2.258, "slab_gap_eV": 3.453, "highest_filled_state_shares": {"Si": 0.05, "O": 0.91, "Hf": 0.0, "Ba": 0.04, "Al": 0.0}, "lowest_empty_state_shares": {"Si": 0.0, "O": 0.4, "Hf": 0.6, "Ba": 0.0, "Al": 0.0}, "threshold_shift_V": 0.865, "largest_force_left_eV_per_angstrom": 0.024, "dopants": {"Al": {"effective_coordination_number": 4.1, "oxygen_bond_angstrom": 1.769, "share_of_its_oxygens_on_Si": 0.29, "share_of_its_oxygens_on_Hf": 0.64}, "Ba": {"effective_coordination_number": 4.88, "oxygen_bond_angstrom": 2.694, "share_of_its_oxygens_on_Si": 0.78, "share_of_its_oxygens_on_Hf": 0.22}}, "Si_O_Si_bridges": 43, "oxygens_on_one_Si": 10, "O_O_bonds": 0}, "structure_from_the_learned_potentials": {"cell_angstrom": [10.5, 10.5, 29.0], "elements": "Si O O O O O O O O O Si Si O Si O O O O O Si O O Si Si Si O O Si O O O O O Si Si Si Si O O O Si O Si O O Si O Si O O O O O O O Si Si O O Si O Si Si O O Si O O O O O Si Hf Hf O Hf Hf O O O Hf O Hf O O O O O O O O O O O Hf Hf O O O O O O O O O O O Hf O O O Hf O Hf Hf O Hf O O Hf O Hf Hf O O Hf O O Hf O O Hf Hf O Hf O O O Hf O Hf O O Hf O O O O Ba Ba Al O Al O Al O O O O Ba Al Ba", "tags": "010010000000111110100001100110100011110101010110101010110010011000011110111212122212222222211122112221121221121212111212122211122111212111121221111111111111111111", "positions_angstrom": [[1.001, 0.464, 6.31], [0.81, 9.263, 10.002], [0.733, 9.462, 5.683], [10.414, 1.648, 5.968], [3.566, 10.01, 13.294], [9.079, 9.995, 8.647], [3.467, 5.588, 7.522], [7.79, 6.24, 5.322], [2.524, 7.428, 5.696], [0.857, 7.606, 7.634], [3.625, 1.691, 6.773], [9.263, 5.832, 5.904], [9.724, 3.317, 11.524], [4.838, 10.198, 12.18], [7.299, 4.127, 12.378], [9.327, 5.766, 12.056], [8.869, 7.292, 14.278], [1.061, 4.887, 7.871], [3.738, 0.383, 15.892], [0.24, 6.236, 8.264], [2.949, 3.075, 7.26], [9.174, 3.035, 8.001], [0.988, 7.881, 6.032], [9.817, 6.962, 12.978], [4.035, 3.333, 10.688], [4.939, 6.402, 5.373], [7.831, 2.153, 5.943], [9.176, 1.807, 11.105], [0.164, 6.604, 9.825], [4.55, 7.909, 7.454], [4.916, 2.27, 9.842], [6.599, 3.22, 8.001], [0.977, 0.293, 7.915], [2.572, 4.368, 8.134], [8.611, 4.482, 11.458], [0.058, 10.427, 9.178], [0.82, 7.816, 10.737], [7.441, 8.918, 10.486], [10.41, 6.859, 5.312], [5.456, 8.66, 12.223], [3.802, 6.824, 6.489], [7.937, 2.17, 10.093], [9.294, 2.764, 6.378], [8.105, 4.71, 9.899], [5.089, 1.95, 6.106], [6.303, 7.893, 11.066], [2.922, 4.07, 9.678], [7.906, 3.385, 8.978], [3.292, 2.881, 12.005], [3.947, 0.714, 8.007], [5.19, 5.254, 13.624], [9.305, 6.053, 7.528], [10.419, 1.169, 10.207], [6.349, 5.993, 7.483], [2.18, 7.378, 11.363], [5.999, 5.127, 12.254], [7.565, 9.588, 8.977], [6.233, 4.165, 5.547], [1.677, 9.357, 15.039], [6.339, 5.727, 5.877], [6.504, 0.295, 8.752], [4.978, 0.746, 9.294], [3.267, 9.675, 14.875], [2.498, 0.951, 5.862], [7.126, 8.416, 7.958], [6.422, 2.822, 6.414], [9.533, 4.225, 5.652], [10.21, 8.163, 11.972], [5.548, 7.303, 9.762], [5.036, 4.617, 11.049], [4.462, 10.335, 10.563], [5.906, 7.376, 8.189], [1.816, 3.094, 19.584], [8.832, 2.79, 19.544], [7.275, 0.25, 16.188], [8.869, 7.084, 23.26], [5.412, 8.112, 19.594], [1.865, 8.338, 21.675], [3.638, 9.545, 19.905], [1.869, 0.364, 21.87], [3.618, 9.75, 22.159], [5.368, 8.338, 21.677], [7.013, 5.509, 18.348], [0.121, 5.934, 23.683], [3.618, 3.127, 23.63], [8.868, 5.612, 21.873], [0.118, 8.374, 23.632], [5.366, 3.088, 21.674], [7.114, 3.126, 23.629], [7.118, 8.377, 23.635], [3.619, 0.687, 23.684], [10.329, 0.564, 16.144], [3.614, 4.182, 20.075], [8.979, 0.929, 12.386], [3.618, 4.499, 22.159], [0.118, 9.749, 22.161], [5.256, 4.222, 18.127], [1.888, 9.628, 17.828], [0.119, 3.126, 23.628], [7.117, 0.687, 23.688], [1.869, 3.089, 21.674], [7.098, 9.461, 20.008], [0.025, 4.258, 19.959], [3.619, 5.936, 23.686], [7.124, 4.181, 19.972], [8.867, 8.338, 21.677], [5.37, 0.363, 21.869], [10.48, 0.113, 18.073], [5.439, 1.462, 17.932], [5.367, 5.613, 21.87], [0.315, 1.754, 19.278], [7.118, 9.749, 22.163], [8.856, 9.403, 18.117], [1.87, 7.084, 23.257], [5.336, 2.796, 19.505], [0.62, 6.477, 13.847], [7.078, 0.189, 18.231], [8.867, 0.362, 21.874], [5.415, 9.398, 17.992], [5.369, 1.834, 23.257], [3.665, 6.924, 20.036], [8.868, 1.835, 23.259], [5.368, 7.084, 23.259], [7.116, 5.938, 23.683], [3.288, 1.775, 19.12], [3.852, 0.177, 17.94], [7.1, 1.684, 19.774], [0.119, 0.687, 23.684], [1.869, 1.836, 23.257], [0.313, 6.979, 19.54], [7.09, 6.956, 19.87], [1.977, 8.233, 19.559], [7.117, 4.5, 22.159], [8.757, 1.462, 17.934], [0.119, 4.5, 22.158], [8.76, 6.62, 18.102], [8.839, 4.088, 17.992], [0.201, 9.478, 19.977], [8.895, 8.038, 19.578], [1.871, 5.614, 21.867], [0.013, 5.562, 18.116], [3.614, 8.378, 23.629], [8.867, 3.088, 21.675], [3.702, 5.609, 18.525], [5.769, 0.821, 12.724], [1.899, 4.515, 18.1], [7.169, 5.252, 16.298], [8.341, 2.732, 15.355], [5.787, 2.28, 14.587], [6.18, 7.306, 15.027], [10.186, 6.642, 15.331], [3.735, 8.267, 15.589], [2.013, 8.234, 16.469], [5.372, 6.725, 18.003], [8.715, 1.217, 16.075], [2.599, 7.179, 17.826], [0.464, 7.38, 16.656], [10.058, 5.065, 16.045], [6.737, 6.566, 11.9], [2.607, 5.33, 12.662], [8.545, 4.202, 16.185], [0.692, 0.093, 12.969]]}, "structure_after_r2SCAN": {"cell_angstrom": [10.5, 10.5, 29.0], "elements": "Si O O O O O O O O O Si Si O Si O O O O O Si O O Si Si Si O O Si O O O O O Si Si Si Si O O O Si O Si O O Si O Si O O O O O O O Si Si O O Si O Si Si O O Si O O O O O Si Hf Hf O Hf Hf O O O Hf O Hf O O O O O O O O O O O Hf Hf O O O O O O O O O O O Hf O O O Hf O Hf Hf O Hf O O Hf O Hf Hf O O Hf O O Hf O O Hf Hf O Hf O O O Hf O Hf O O Hf O O O O Ba Ba Al O Al O Al O O O O Ba Al Ba", "tags": "010010000000111110100001100110100011110101010110101010110010011000011110111212122212222222211122112221121221121212111212122211122111212111121221111111111111111111", "positions_angstrom": [[1.001, 0.464, 6.31], [0.858, 9.289, 9.957], [0.733, 9.462, 5.683], [10.414, 1.648, 5.968], [3.591, 10.101, 13.137], [9.079, 9.995, 8.647], [3.467, 5.588, 7.522], [7.79, 6.24, 5.322], [2.524, 7.428, 5.696], [0.857, 7.606, 7.634], [3.625, 1.691, 6.773], [9.263, 5.832, 5.904], [9.741, 3.325, 11.51], [4.891, 10.203, 12.086], [7.333, 4.144, 12.374], [9.353, 5.782, 12.051], [8.974, 7.384, 14.21], [1.061, 4.887, 7.871], [3.853, 0.472, 15.707], [0.24, 6.236, 8.264], [2.949, 3.075, 7.26], [9.174, 3.035, 8.001], [0.988, 7.881, 6.032], [9.88, 7.018, 12.891], [4.071, 3.346, 10.668], [4.939, 6.402, 5.373], [7.831, 2.153, 5.943], [9.176, 1.818, 11.112], [0.182, 6.61, 9.822], [4.55, 7.909, 7.454], [4.934, 2.273, 9.828], [6.599, 3.22, 8.001], [0.977, 0.293, 7.915], [2.572, 4.368, 8.134], [8.642, 4.499, 11.442], [0.054, 10.436, 9.168], [0.873, 7.842, 10.675], [7.45, 8.923, 10.485], [10.41, 6.859, 5.312], [5.453, 8.646, 12.19], [3.802, 6.824, 6.489], [7.934, 2.178, 10.106], [9.294, 2.764, 6.378], [8.12, 4.717, 9.892], [5.089, 1.95, 6.106], [6.321, 7.889, 11.047], [2.939, 4.084, 9.683], [7.906, 3.385, 8.978], [3.364, 2.895, 12.007], [3.947, 0.714, 8.007], [5.226, 5.278, 13.597], [9.305, 6.053, 7.528], [10.411, 1.167, 10.209], [6.349, 5.993, 7.483], [2.242, 7.426, 11.292], [6.035, 5.142, 12.23], [7.565, 9.588, 8.977], [6.233, 4.165, 5.547], [1.785, 9.402, 14.891], [6.339, 5.727, 5.877], [6.504, 0.295, 8.752], [4.99, 0.757, 9.265], [3.36, 9.759, 14.71], [2.498, 0.951, 5.862], [7.126, 8.416, 7.958], [6.422, 2.822, 6.414], [9.533, 4.225, 5.652], [10.238, 8.208, 11.876], [5.555, 7.291, 9.762], [5.09, 4.624, 11.018], [4.471, 10.319, 10.5], [5.906, 7.376, 8.189], [2.024, 3.147, 19.343], [9.031, 2.836, 19.299], [7.458, 0.297, 15.952], [9.078, 7.138, 23.018], [5.613, 8.168, 19.353], [2.074, 8.392, 21.433], [3.845, 9.602, 19.673], [2.078, 0.417, 21.628], [3.827, 9.804, 21.917], [5.577, 8.392, 21.435], [7.212, 5.569, 18.115], [0.33, 5.988, 23.441], [3.827, 3.181, 23.388], [9.077, 5.665, 21.632], [0.327, 8.428, 23.39], [5.575, 3.141, 21.432], [7.323, 3.18, 23.388], [7.326, 8.43, 23.393], [3.828, 0.741, 23.442], [10.504, 0.629, 15.885], [3.822, 4.241, 19.841], [9.009, 0.948, 12.405], [3.827, 4.553, 21.917], [0.327, 9.803, 21.92], [5.457, 4.276, 17.891], [2.076, 9.691, 17.622], [0.328, 3.18, 23.386], [7.326, 0.741, 23.446], [2.078, 3.143, 21.432], [7.306, 9.521, 19.766], [0.23, 4.311, 19.731], [3.828, 5.99, 23.444], [7.326, 4.238, 19.74], [9.076, 8.392, 21.435], [5.579, 0.416, 21.628], [10.668, 0.175, 17.802], [5.628, 1.517, 17.706], [5.576, 5.667, 21.629], [0.524, 1.824, 18.999], [7.327, 9.803, 21.922], [9.058, 9.457, 17.867], [2.079, 7.137, 23.015], [5.538, 2.857, 19.265], [0.718, 6.576, 13.724], [7.272, 0.25, 17.982], [9.076, 0.416, 21.633], [5.61, 9.456, 17.753], [5.578, 1.888, 23.016], [3.872, 6.976, 19.821], [9.077, 1.888, 23.017], [5.576, 7.138, 23.018], [7.325, 5.991, 23.442], [3.492, 1.835, 18.907], [4.043, 0.232, 17.734], [7.302, 1.743, 19.536], [0.328, 0.74, 23.442], [2.078, 1.89, 23.015], [0.519, 7.036, 19.336], [7.287, 7.018, 19.635], [2.164, 8.292, 19.332], [7.326, 4.554, 21.917], [8.947, 1.516, 17.685], [0.328, 4.553, 21.916], [8.97, 6.673, 17.901], [9.02, 4.138, 17.769], [0.391, 9.545, 19.74], [9.099, 8.107, 19.339], [2.08, 5.668, 21.625], [0.213, 5.599, 17.924], [3.823, 8.431, 23.387], [9.076, 3.142, 21.433], [3.905, 5.673, 18.303], [5.885, 0.774, 12.619], [2.107, 4.576, 17.872], [7.39, 5.347, 16.084], [8.514, 2.804, 15.138], [5.938, 2.34, 14.394], [6.324, 7.434, 14.863], [10.313, 6.737, 15.218], [3.878, 8.366, 15.411], [2.179, 8.285, 16.284], [5.566, 6.788, 17.77], [8.89, 1.269, 15.801], [2.808, 7.247, 17.621], [0.644, 7.437, 16.525], [10.26, 5.125, 15.868], [6.782, 6.578, 11.889], [2.687, 5.381, 12.591], [8.739, 4.268, 15.959], [0.792, 0.132, 12.82]]}, "run_times": ["melt and quench of 2 cells with the learned potential PET-MAD, 64 runs (162 atoms): 2,515 to 5,271 s each on 4 vCPUs (AMD EPYC, Intel Xeon).", "r²SCAN relaxation, 128 runs (162 atoms): 84 to 915 s each on 16 vCPUs (AMD EPYC, Intel Xeon).", "HSE06 single point, 4 runs (162 atoms): 379 to 1,149 s each on 16 vCPUs (AMD EPYC, Intel Xeon)."]}